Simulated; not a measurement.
{"formula": "Pt4Cu3Ge", "space_group": "I4/mmm", "property": "electric field gradients and quadrupole couplings", "method": {"name": "r²SCAN", "program": "dft", "known_error": "In our tests on 74 crystals, 83 quadrupole couplings of various elements lay typically 10% from the measured ones, and within 25% four times in five, though small ones can be far off."}, "notes": ["The gradients are for atoms at rest. Vzz is the tensor's principal value of largest size. A coupling is the size of eQVzz/h, for the isotope's tabulated quadrupole moment Q (Stone, IAEA, INDC(NDS)-0833, 2021). A site's number counts its element's sites in the structure's order.", "Spin–orbit coupling is left out, which can move the gradients at and beside Pt. In our tests it moved some heavy elements' by next to nothing, and Bi's in Bi₂Se₃ by over half."], "caution": "Some of these results are doubtful; see the notes after them.", "values": {"sites": {"Pt": {"Vzz_1e21_V_per_m2": null}, "Cu1": {"Vzz_1e21_V_per_m2": -3.55, "asymmetry": 0.0, "Vzz_axis": "along c", "isotope": "63Cu", "quadrupole_coupling_size_MHz": 18.9, "highest_NQR_line_MHz": 9.44}, "Cu2": {"Vzz_1e21_V_per_m2": 0.2, "asymmetry": 0.0, "Vzz_axis": "along c", "isotope": "63Cu", "quadrupole_coupling_size_MHz": 1.07, "highest_NQR_line_MHz": 0.537}, "Ge": {"Vzz_1e21_V_per_m2": -2.45, "asymmetry": 0.0, "isotope": "73Ge", "quadrupole_coupling_size_MHz": 11.6, "highest_NQR_line_MHz": 1.94}}}, "structure": {"cell": {"a": 3.998, "c": 13.744}, "sites": [["Pt", "8g", 0, 0.5, 0.1233], ["Cu", "2a", 0, 0, 0], ["Cu", "4e", 0, 0, 0.2489], ["Ge", "2b", 0, 0, 0.5]], "relaxed_in": "r²SCAN", "starting_structure": "a calculated one from the Alexandria database"}, "ground_state": {"method": "r²SCAN", "program": "dft", "energy_above_hull_meV_per_atom": 6, "magnetic_order": "none"}, "notes_on_the_results": {"notes": ["In 10²¹ V/m², Vzz comes out as −14.0 (asymmetry 0.66) at Pt. That isn't given as a value, since it's what is left of large parts that cancel, on which our codes have disagreed.", "At Cu2, a coarser mesh of k-points changes the gradient by 17%.", "By Löwdin's projections, Cu1's d orbitals hold 9.75 electrons, and dxy + dx²−y² − (dxz + dyz)/2 − dz² is 0.00, with z along the axis of Vzz; Cu2's d orbitals hold 9.74 electrons, and dxy + dx²−y² − (dxz + dyz)/2 − dz² is +0.03, with z along the axis of Vzz. These counts move charge from anions to cations, so they compare only between sites with like neighbours, and to about 0.03 electron. A positive imbalance makes Vzz more positive, but uneven p orbitals, which aren't counted, often outweigh it.", "At Ge, a coarser mesh of k-points may change the gradient by up to a quarter, or by 0.04 × 10²¹ V/m² where it is small."]}, "run_times": {"this_property": ["r²SCAN single point with electric field gradients (8 atoms, 3,888 k-points): 14 s on 16 vCPUs (AMD EPYC).", "r²SCAN single point with electric field gradients (8 atoms, 1,728 k-points): 46 s on 4 vCPUs (AMD EPYC).", "r²SCAN single point (8 atoms, 800 k-points): 32 s on 4 vCPUs (AMD EPYC).", "Together these used 8.9 vCPU-minutes."]}}